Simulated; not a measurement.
{"formula": "In4Br7", "space_group": "C2/c", "property": "refractive index and optical absorption", "method": {"name": "r²SCAN+rVV10 by independent particles, moved to HSE06's gap, without excitons, local fields, phonons or spin–orbit coupling", "program": "dft", "known_error": "In our tests on 54 crystals with direct gaps over 1.2 eV, it missed the refractive index measured below the gap by 3% on average, while Abbe numbers were about a quarter too high, and absorption near the edge was often only half the measured."}, "notes": ["The onsets share the error of HSE06's gap. In our tests on 31 oxides and halides of Zn, Cd, Ga, In, Ge, Sn or Sb, HSE06's gap was nearly always narrower than the measured one, by 0.55 eV on average.", "The remaining notes are on the crystal's structure and ground state.", "The gap of a halide in r²SCAN+rVV10 is typically 25 to 35% too narrow, by our tests."], "values": {"refractive_index_at_long_wavelengths": 2.11, "electronic_permittivity": 4.44, "refractive_index_at_589_nm": 2.22, "refractive_index_at_589_nm_by_polarisation": {"at 4° from a": 2.18, "along b": 2.21, "nearly perpendicular to the ab plane": 2.28}, "birefringence_at_long_wavelengths": 0.06, "birefringence_at_589_nm": 0.096, "abbe_number": 12, "onset_of_direct_absorption_at_1_per_μm_eV": 2.94, "onset_above_band_gap_eV": 0.11, "onset_of_direct_absorption_at_10_per_μm_eV": 3.81, "direct_absorption_at_589_nm_per_μm": 0, "efficiency_of_an_ideal_solar_cell_0.5_μm_thick_by_direct_absorption_percent": 5.0}, "structure": {"cell": {"a": 13.104, "b": 7.484, "c": 30.871, "beta": 98.24}, "sites": [["In", "4c", 0.25, 0.25, 0], ["In", "4e", 0, 0.1934, 0.25], ["In", "8f", 0.0734, 0.2491, 0.4715], ["In", "8f", 0.1404, 0.2244, 0.6829], ["In", "8f", 0.2102, 0.2444, 0.8734], ["Br", "8f", 0.0156, 0.0109, 0.1492], ["Br", "8f", 0.0682, 0.3028, 0.9493], ["Br", "8f", 0.0738, 0.4696, 0.1626], ["Br", "8f", 0.1579, 0.1602, 0.7643], ["Br", "8f", 0.1589, 0.0257, 0.05], ["Br", "8f", 0.1851, 0.32, 0.34], ["Br", "8f", 0.2091, 0.4725, 0.5506]], "relaxed_in": "r²SCAN+rVV10", "starting_structure": "a calculated one from the Materials Project"}, "ground_state": {"method": "r²SCAN+rVV10", "program": "dft", "energy_above_hull_meV_per_atom": 28, "magnetic_order": "none"}, "notes_on_the_results": {"notes": ["Every transition is moved up by 0.50 eV, which makes the least direct gap 2.87 eV, as in HSE06. The band gap in HSE06 is 2.83 eV, and without phonons nothing is absorbed between the two.", "The transition across r²SCAN+rVV10's least direct gap, at Γ, is weak: its Kane energy 2|p|²/m is 0.57 eV, as a mean over polarisations. That is summed over the 2 transitions within about 0.03 eV of the lowest. The first transition at that point whose mean Kane energy is 1 eV or more lies 1.20 eV higher.", "Some polarisation reaches 1 per μm at 2.88 eV, and at 3.18 eV all of them do, a spread of 0.31 eV. The first polarisation lies perpendicular to the ab plane and the last along a, 90° apart.", "Up to 10 eV, the mean ε₂, smoothed by 0.1 eV, has peaks of 7.4 at 4.9 eV, 6.3 at 6.4 eV and 4.2 at 8.7 eV.", "Sunlight (AM1.5G) offers 2.8 mA/cm² above the band gap of 2.83 eV, of which a film 500 nm thick on a mirror, with no reflection at its front, absorbs 2.1. With only the radiative loss of a perfect absorber with that gap, a film's efficiency would be 5.0%."]}, "run_times": {"this_property": ["HSE06 single point with band energies (44 atoms, 9 k-points, bands at 1 k-point): 42 s on 32 vCPUs (AMD EPYC).", "r²SCAN+rVV10 single point with independent-particle optics (44 atoms, 15 k-points, 457 bands, k·p interpolation between the k-points): 1.8 min on 16 vCPUs (AMD EPYC).", "r²SCAN+rVV10 single point with independent-particle optics (44 atoms, 15 k-points, 1 k-point for the optics, 87 empty bands): 58 s on 16 vCPUs (AMD EPYC).", "Together these used 66 vCPU-minutes."]}}